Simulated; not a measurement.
{"formula": "VP2O7", "space_group": "P-1", "property": "magnetic ordering temperature, exchange couplings and magnons", "method": {"name": "r²SCAN+U (U = 1 eV on V) fit to collinear orders' energies, with a classical Monte Carlo", "program": "The DFT code and UppASD 6.0.2", "known_error": "On oxides and fluorides with a U it was mostly too low, and came within a quarter of the measured ordering temperature for 7 of 9 in our first test but only 1 of 11 in a second, where it gave 0.1 to 2 times the measured one, and it was far too high for a ferromagnetic iodide."}, "notes": ["The couplings are from the energies of collinear orders, with the relaxed crystal held. 25 runs were made, in cells of up to 40 atoms. The k-meshes have 24 to 45 points.", "The Curie–Weiss temperature is much rougher than an ordering temperature, and can have the wrong sign where couplings compete.", "A coupling's neighbours are the number of such pairs that an atom of its first site has, on average.", "With the same couplings, quantum spins S would have mean-field and Curie–Weiss temperatures (S + 1)/S times as large as these classical ones.", "With a U the couplings and magnons may still be too strong. Classical spins order too low, which can hide that in the temperature.", "The remaining notes are on the crystal's structure and ground state.", "r²SCAN+U can choose the wrong magnetic order, or give one to a crystal that really has none.", "A U can give moments to a compound with one d electron that really has none, as it does the metal SrVO₃, and VO₂, whose ions really pair."], "structure": {"cell": {"a": 6.095, "b": 6.15, "c": 7.891, "alpha": 103.02, "beta": 95.69, "gamma": 104.07}, "sites": [["V", "2i", 0.1956, 0.3652, 0.2231], ["P", "2i", 0.0371, 0.8161, 0.1907], ["P", "2i", 0.2525, 0.5134, 0.6662], ["O", "2i", 0.1277, 0.2564, 0.6718], ["O", "2i", 0.1227, 0.6736, 0.7611], ["O", "2i", 0.1228, 0.2159, 0.979], ["O", "2i", 0.1637, 0.0675, 0.2742], ["O", "2i", 0.1959, 0.6605, 0.1721], ["O", "2i", 0.2588, 0.5186, 0.4781], ["O", "2i", 0.4936, 0.5764, 0.773]], "relaxed_in": "r²SCAN+U (U = 1 eV on V)", "starting_structure": "a calculated one from the Open Quantum Materials Database"}, "values": {"curie_temperature_K": 12, "mean_field_temperature_K": 19, "curie_weiss_temperature_K": 19, "model_keeps_the_order": true, "magnon_bandwidth_meV": 15, "spin_wave_stiffness_meV_Å2": 33, "exchange_stiffness_pJ_per_m": 0.1, "mean_spins_with_what_they_induce_μB": {"V": 1.0}, "chief_couplings": [{"pair": "V–V", "distance_Å": 4.87, "neighbours": 1, "J_meV": 1.34}, {"pair": "V–V", "distance_Å": 4.93, "neighbours": 1, "J_meV": 1.57}, {"pair": "V–V", "distance_Å": 5.11, "neighbours": 1, "J_meV": 0.51}, {"pair": "V–V", "distance_Å": 5.32, "neighbours": 1, "J_meV": 0.31}, {"pair": "V–V", "distance_Å": 6.1, "neighbours": 2, "J_meV": 0.06}, {"pair": "V–V", "distance_Å": 6.15, "neighbours": 2, "J_meV": 0.5}, {"pair": "V–V", "distance_Å": 7.06, "neighbours": 1, "J_meV": 0.01}, {"pair": "V–V", "distance_Å": 7.12, "neighbours": 1, "J_meV": 0.02}, {"pair": "V–V", "distance_Å": 7.53, "neighbours": 2, "J_meV": 0.01}, {"pair": "V–V", "distance_Å": 8.84, "neighbours": 2, "J_meV": 0.01}, {"pair": "V–V", "distance_Å": 9.36, "neighbours": 2, "J_meV": 0.02}]}, "ground_state": {"method": "r²SCAN+U", "program": "dft", "energy_above_hull_meV_per_atom": 0, "magnetic_order": "ferromagnetic"}, "notes_on_the_results": {"notes": ["They are fitted to E = −Σ J e·e over pairs of unit vectors, so a positive J favours parallel spins. There are 14 couplings, out to 9.4 Å, which take in those of longer bonds. Of the couplings, 3 are too small to tell from none, and taken as none. The fit has no separate term for 3 bonds within that reach, the shortest at 8.17 Å, so their couplings are either missing or taken in by others. The fit misses the energies by 0.01 meV per spin, where those energies span 3.8 meV per spin.", "All of one atom's couplings add up to: V +4.97 meV.", "In the model this order is stable against every small turn, so no spiral, canting or other order lies lower.", "The magnons are from linear spin-wave theory without anisotropy. Their stiffness is the geometric mean of three principal values that run from 12 to 68 meV Å²."]}, "run_times": {"this_property": ["r²SCAN+U single point, 25 runs (spin-polarised): from 5 s (20 atoms, 45 k-points) to 55 s (40 atoms, 3×3×3 k-mesh) on 16 vCPUs, summing to 8.2 min.", "UppASD, classical Heisenberg Monte Carlo temperature scan with the model's ground state and spin waves (2 spins and 16 couplings per cell, supercells of some thousands of spins): 37 s on 16 vCPUs (AMD EPYC).", "Together these used 2.4 vCPU-hours."]}}